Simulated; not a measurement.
{"formula": "C15H10BrNO2", "space_group": "Cc", "property": "band gap", "method": {"name": "HSE06, without phonons or spin–orbit coupling, but for the values that name the coupling", "program": "dft", "known_error": ""}, "notes": ["Coordinates of k are in the reciprocal axes of the conventional cell."], "structure": {"cell": {"a": 24.704, "b": 6.565, "c": 7.62, "beta": 89.57}, "sites": [["C", "4a", 0, 0.088, 0], ["C", "4a", 0.0107, 0.3919, 0.8227], ["C", "4a", 0.0325, 0.2408, 0.9289], ["C", "4a", 0.1101, 0.2205, 0.1295], ["C", "4a", 0.132, 0.2628, 0.8455], ["C", "4a", 0.1785, 0.2529, 0.9371], ["C", "4a", 0.2352, 0.2543, 0.8901], ["C", "4a", 0.2534, 0.3625, 0.7424], ["C", "4a", 0.2727, 0.147, 0.9921], ["C", "4a", 0.3078, 0.3606, 0.6959], ["C", "4a", 0.3271, 0.1464, 0.9444], ["C", "4a", 0.3448, 0.2526, 0.7965], ["C", "4a", 0.423, 0.2676, 0.3506], ["C", "4a", 0.4452, 0.4139, 0.4614], ["C", "4a", 0.456, 0.1153, 0.2814], ["H", "4a", 0.0175, 0.0285, 0.5826], ["H", "4a", 0.0358, 0.5151, 0.7747], ["H", "4a", 0.225, 0.4502, 0.6661], ["H", "4a", 0.2591, 0.0635, 0.1069], ["H", "4a", 0.3211, 0.4458, 0.5815], ["H", "4a", 0.3557, 0.0615, 0.023], ["H", "4a", 0.3873, 0.254, 0.7608], ["H", "4a", 0.3803, 0.2727, 0.3187], ["H", "4a", 0.4199, 0.467, 0.0166], ["H", "4a", 0.4397, 0.0003, 0.1945], ["O", "4a", 0.0864, 0.2032, 0.2686], ["O", "4a", 0.165, 0.227, 0.1133], ["N", "4a", 0.0889, 0.2417, 0.9645], ["Br", "4a", 0.1218, 0.2652, 0.6046]], "relaxed_in": "r²SCAN+rVV10", "starting_structure": "a measured one from the Crystallography Open Database"}, "values": {"band_gap_eV": 3.82, "gap_type": "indirect, but nearly direct", "valence_top_at": "Γ", "conduction_bottom_at": "zone-boundary point k = (0.5, 0.5, 0.5)", "least_direct_gap_eV": 3.83, "least_direct_gap_at": "zone-boundary point k = (1, 0, 0)", "band_gap_with_spin_orbit_eV": 3.82}, "ground_state": {"method": "r²SCAN+rVV10", "program": "dft", "energy_above_hull_meV_per_atom": 282, "band_gap_eV": 3.07, "magnetic_order": "none"}, "notes_on_the_results": {"notes": ["Spin–orbit coupling doesn't change the gap in r²SCAN on this structure, and so is taken not to change HSE06's.", "The remaining notes are on the crystal's structure and ground state.", "Its volume ends 7% smaller than in the measured structure from which it began. The calculation leaves out thermal and zero-point expansion."]}, "run_times": {"this_property": ["HSE06 single point with band energies (58 atoms, 15 k-points, bands at 5 k-points): 96 s on 16 vCPUs (Intel Xeon).", "r²SCAN single point, 2 runs (58 atoms): 23 s (25 k-points) and 49 s (72 k-points) on 16 vCPUs (Intel Xeon).", "r²SCAN single point with band energies, 2 runs (58 atoms, 25 k-points): 12 s (bands at 18 k-points) and 19 s (bands at 48 k-points) on 16 vCPUs (AMD EPYC).", "r²SCAN+SOC single point with band energies (58 atoms, 25 k-points, with a search for the band edges over many further k-points): 4.1 min on 16 vCPUs (Intel Xeon).", "Together these used 2.0 vCPU-hours.", "Of these, the runs added for a study of the band edges with spin–orbit coupling (methods run: r²SCAN, r²SCAN+SOC) used 93 vCPU-minutes.", "A calculation may also rest on runs that weren't added for it."]}}